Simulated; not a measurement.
{"formula": "Sr2IrIn6", "space_group": "P-3m1", "property": "optical response and colour of a metal", "method": {"name": "r²SCAN", "program": "dft", "known_error": "In our tests on 21 metals, its reflectance near 633 nm missed the measured one by 4 percentage points in the median, but by 19 to 28 in copper, TiN and AuAl₂, and in an earlier test by 38 in VN."}, "notes": ["The spectrum is that of independent particles, without local fields or spin–orbit coupling. The free electrons' damping isn't calculated, but taken as 0.1 eV. The transitions between bands are smeared by 0.1 eV, and their lifetimes, which would smooth peaks and dips, are left out.", "A reflectance is a flat surface's at normal incidence, and the colour is that of its mirror reflection in daylight. They and ε are means over polarisations. The film is free-standing and has that mean ε, and the sunlight is AM1.5G. The sphere is far smaller than the wavelength, and a value for a range is a mean over photon energy. The dip is the lowest clear local minimum from 390 to 750 nm, and its place is only rough.", "The lowest plasmon is taken as the first energy at which ε₁ rises through zero with an ε₂ under 2, or under 5 if that zero is sharp. The strongest peak of energy loss can lie far higher. Over 8 eV ε₁ often grazes zero, so the plasmon can be many eV wide, and another zero could have counted. Its energy hasn't been tested against measurement."], "structure": {"cell": {"a": 6.613, "c": 6.146}, "sites": [["Sr", "2d", "1/3", "2/3", 0.178], ["Ir", "1a", 0, 0, 0], ["In", "6i", 0.1708, 0.8292, 0.6919]], "relaxed_in": "r²SCAN", "starting_structure": "a calculated one from the Alexandria database"}, "values": {"unscreened_plasma_energy_of_free_electrons_eV": 3.52, "polarisation_of_plasmon_and_onset": "none, as they are those of the mean ε", "lowest_plasmon_eV": 11.52, "interband_onset_eV": null, "reflectance_percent": {"450 nm": 54, "550 nm": 60, "633 nm": 66, "650 nm": 67}, "permittivity_at_633_nm": {"ε1": -11, "ε2": 18}, "dip_in_reflectance": {"wavelength_nm": 480, "reflectance_percent": 53}, "interband_ε2": {"0.5 eV": 100, "0.75 eV": 64, "1 eV": 54, "1.25 eV": 42, "1.5 eV": 28, "2 eV": 17, "3 eV": 13, "5 eV": 4.6}, "plasmonic_quality_−ε1/ε2_at_633_nm": 0.62, "colour_CIELAB": {"L*": 82, "a*": 4, "b*": 5, "C*": 7}, "sunlight_absorbed_by_an_opaque_piece_percent": 34, "daylight_through_a_10_nm_film_percent": 28, "width_of_hyperbolic_range_eV": 0.0, "absorption_of_a_small_sphere_in_water_um2_per_um3": {"400 to 700 nm": 18, "700 to 1350 nm": 3.9}, "mean_interband_ε2_from_800_to_2500_nm": 54}, "ground_state": {"method": "r²SCAN", "program": "dft", "energy_above_hull_meV_per_atom": 98, "magnetic_order": "none"}, "notes_on_the_results": {"notes": ["With the transitions between bands, the lowest plasmon lies at 11.52 eV, where the mean ε₁ rises through zero and ε₂, with the free electrons' part, is 0.48.", "The mean ε₂ of the transitions between bands is already over 1 at 0.3 eV, the lowest energy that is looked at, so no onset is given. A clear window, in which it stays under 1 just above the plasmon, is looked for only where the plasmon lies under 5 eV.", "At 633 nm, depending on the polarisation, it reflects 65% across c and 70% along c, a contrast of 6 points by the unrounded values.", "The absorption of a small sphere of it in water has no strong, clear peak between 0.5 and 5 eV, but rises to 115 μm² per μm³ by 5 eV. The sphere's plasmon needs ε₁ near −3.5 and a small ε₂.", "From 0.54 eV to 0.62 eV, ε₁ is negative for one polarisation and positive for another, and that is the widest of several such stretches. But to count as hyperbolic it has to be larger in size than ε₂ in both, and no such range is 0.05 eV wide. Within that stretch it comes nearest at 0.59 eV, where ε is −24 + 91i across c and 0.99 + 88i along c."]}, "run_times": {"this_property": ["r²SCAN single point with independent-particle optics (9 atoms, 336 k-points, 139 bands, k·p interpolation between the k-points): 71 s on 4 vCPUs (AMD EPYC)."]}}